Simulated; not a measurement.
{"material": "amorphous SiO₂/largely crystalline HfO₂ with an oxide layer of 75% V and 25% Mg", "family": "dipole layers between amorphous silica and largely crystalline hafnia", "design": {"dopant": "Mg", "codopant": "V", "share": 75}, "added_cations_1e14_per_cm2": {"Mg": 1.81, "V": 5.44}, "method": "Learned potentials made this structure. NEP89 quenched the two films, and PET-MAD relaxed them, and then, with every mass set to 25 u, melted the middle of the stack at 5000 K, held it at 3200 K for 4.5 ps, cooled it to 1400 K in 9 ps and then to 100 K, and relaxed it. r²SCAN at 500 eV (PAW, Γ point, dipole correction) then relaxed it for up to 12 steps, towards 0.12 eV/Å. Atoms tagged 0 stayed where the potentials put them, and those tagged 2 moved as one body. The undoped stacks' and crystalline oxides' values were calculated beforehand in the DFT code, with the same PAW files. A threshold shift is the vacuum step of a blank, which is the same stack with a layer of HfO₂, less this stack's.", "check_against_measurements": "This method missed its check: for six elements, differences between mean shifts were 0.32 V off, where 0.25 was allowed and predicting no change gives 0.44. That supports a large change's direction, and not its size. The other quantities are unchecked. No measured shift was compared for V.", "limits": "There is no silicon channel, gate metal or fixed charge, and the layer was put at the interface by hand. The potentials have no explicit long-range electrostatics. PET-MAD's energies favour large dipoles more than r²SCAN's do, so it probably exaggerates differences between layers. The slab's free faces can set its gap. The melt's height is fixed by an assumed volume for each oxide, which the added thickness mostly repeats.", "note": "This is one small glass. Its step scatters from glass to glass by 0.6 to 1.2 V, depending on the layer, so only the mean of many is a prediction. A state's shares are as the DFT code divides it among the atoms, and another division would give other shares.", "zero_of_the_shifts": "The blank only adds HfO₂ to HfO₂, which should shift nothing, yet its vacuum step lies 0.26 ± 0.05 V from that of the stack with no layer, for an unknown cause. So the zero of these shifts is unsure by about that much, and those from the blank were mostly more negative than the measured ones. This layer's mean shift is negative from the blank and positive from the stack with no layer, so the calculation doesn't show which way it moves a threshold.", "threshold_shift_of_all_cells_V": {"mean": -0.154, "standard_error": 0.07, "cells": 122, "mean_from_the_stack_with_no_layer": 0.121}, "r2SCAN": {"vacuum_step_hafnia_less_silica_eV": -1.426, "slab_gap_eV": 2.281, "highest_filled_state_shares": {"Si": 0.0, "O": 0.95, "Hf": 0.04, "V": 0.01, "Mg": 0.0}, "lowest_empty_state_shares": {"Si": 0.0, "O": 0.28, "Hf": 0.02, "V": 0.69, "Mg": 0.0}, "threshold_shift_V": 0.179, "largest_force_left_eV_per_angstrom": 0.114, "dopants": {"Mg": {"effective_coordination_number": 4.13, "oxygen_bond_angstrom": 2.024, "share_of_its_oxygens_on_Si": 0.29, "share_of_its_oxygens_on_Hf": 0.43}, "V": {"effective_coordination_number": 3.74, "oxygen_bond_angstrom": 1.721, "share_of_its_oxygens_on_Si": 0.23, "share_of_its_oxygens_on_Hf": 0.59}}, "Si_O_Si_bridges": 42, "oxygens_on_one_Si": 12, "O_O_bonds": 0}, "structure_from_the_learned_potentials": {"cell_angstrom": [10.5, 10.5, 30.0], "elements": "Si O O O O O O Si O Si O O Si O Si Si O O O O O O O Si O Si Si Si O Si O O Si O Si O O O Si Si O O O O O O Si Si O O O O O O Si Si O O O O O Si Si O O O O Si O Si O Si Hf O O Hf O O Hf Hf Hf O O Hf O O Hf O O O O O O Hf Hf O O Hf O O O O O O O O Hf O O Hf O O Hf Hf O O Hf O O O O O O Hf O Hf O O O Hf O O O Hf Hf Hf Hf O O O O O Hf Hf V O O O O V O V O Mg O O O O O V V O V O O O Mg O O", "tags": "1110101010101110100110010101011000111110100101100001110011010011010000012111122211122211212122121112111211122212212212112221211112122121212122221111111111111111111111111", "positions_angstrom": [[2.692, 6.064, 14.053], [2.724, 9.01, 12.453], [6.391, 5.506, 12.433], [4.388, 4.452, 6.38], [2.061, 6.776, 11.044], [7.135, 4.186, 6.313], [2.631, 2.385, 12.134], [8.097, 5.47, 6.689], [4.682, 3.876, 11.28], [2.338, 1.19, 6.125], [6.564, 1.412, 10.098], [5.652, 2.505, 7.758], [5.084, 7.868, 9.895], [4.833, 6.441, 10.619], [4.88, 5.4, 11.819], [0.326, 8.301, 8.75], [8.207, 8.116, 12.06], [5.387, 7.601, 8.358], [7.51, 8.94, 7.291], [7.787, 10.413, 16.89], [1.223, 6.276, 13.412], [2.685, 3.723, 8.093], [7.8, 0.941, 7.882], [1.156, 2.777, 11.519], [9.202, 10.196, 5.736], [6.536, 1.248, 11.701], [0.176, 9.542, 6.067], [0.917, 5.955, 11.839], [9.549, 5.746, 5.988], [3.985, 2.411, 11.27], [7.511, 6.55, 10.167], [5.148, 8.707, 6.096], [6.307, 1.23, 8.529], [0.181, 9.492, 7.682], [2.437, 8.38, 10.976], [2.622, 4.76, 14.989], [9.388, 8.191, 9.529], [3.704, 8.654, 10.02], [7.366, 5.141, 9.408], [5.132, 10.328, 6.352], [3.802, 5.71, 12.948], [1.743, 5.409, 6.152], [5.978, 4.854, 8.594], [1.053, 4.377, 11.597], [0.517, 6.892, 7.959], [3.601, 1.971, 9.756], [6.59, 9.193, 16.941], [0.481, 6.482, 6.385], [0.49, 7.967, 5.6], [2.345, 2.781, 5.667], [3.814, 0.568, 5.807], [6.204, 8.816, 10.564], [1.262, 8.885, 9.949], [0.238, 1.873, 12.444], [2.765, 4.144, 6.522], [6.256, 7.944, 7.027], [7.656, 4.057, 10.583], [5.645, 8.497, 13.127], [8.501, 5.274, 8.264], [4.962, 1.377, 12.056], [6.557, 0.323, 5.69], [7.849, 10.387, 6.62], [6.786, 8.889, 12.076], [9.962, 6.398, 11.338], [1.267, 0.123, 5.495], [1.075, 2.438, 9.918], [5.297, 0.058, 7.978], [2.272, 2.344, 8.838], [1.971, 1.234, 7.708], [5.749, 4.013, 7.204], [7.004, 6.656, 6.409], [8.798, 7.349, 10.761], [9.869, 2.162, 24.07], [5.697, 1.771, 15.881], [6.934, 3.601, 20.616], [0.073, 5.575, 20.439], [6.341, 9.454, 18.618], [3.471, 3.911, 24.496], [2.029, 7.41, 22.975], [4.62, 5.659, 24.062], [2.958, 0.578, 19.372], [3.05, 7.589, 17.792], [9.9, 7.364, 20.748], [9.867, 5.661, 24.078], [5.869, 5.66, 22.478], [5.911, 0.409, 24.444], [0.354, 9.038, 20.348], [9.311, 8.914, 18.773], [8.72, 7.412, 24.505], [9.13, 2.86, 15.492], [8.723, 0.418, 24.504], [1.568, 2.047, 18.929], [8.72, 3.91, 24.5], [4.618, 9.157, 24.068], [8.117, 3.686, 19.036], [0.619, 9.155, 22.493], [3.225, 7.31, 14.917], [9.142, 7.111, 17.477], [4.578, 0.16, 20.489], [0.662, 3.913, 24.443], [2.453, 9.921, 15.067], [3.964, 2.569, 19.649], [1.666, 3.908, 20.798], [3.147, 9.158, 22.681], [6.975, 7.88, 20.744], [9.716, 0.273, 20.498], [2.54, 3.939, 18.958], [8.398, 2.162, 22.681], [0.663, 0.411, 24.443], [7.284, 7.412, 22.971], [7.405, 2.354, 12.539], [3.471, 7.409, 24.495], [9.87, 9.161, 24.08], [8.193, 0.071, 19.089], [8.398, 9.164, 22.694], [3.143, 5.66, 22.679], [0.251, 2.02, 20.424], [0.626, 2.16, 22.487], [1.784, 9.492, 18.849], [1.255, 3.913, 17.205], [0.617, 5.664, 22.491], [3.15, 2.158, 22.686], [5.912, 3.916, 24.443], [5.654, 1.957, 20.474], [3.472, 0.408, 24.499], [4.053, 8.946, 14.266], [9.068, 5.552, 18.823], [1.705, 0.441, 20.947], [4.014, 0.622, 17.576], [7.285, 0.412, 22.976], [5.373, 9.26, 15.897], [8.396, 5.663, 22.69], [5.911, 7.406, 24.439], [1.698, 9.074, 16.788], [7.282, 3.913, 22.971], [9.43, 0.971, 16.259], [4.618, 2.16, 24.075], [3.896, 5.492, 19.337], [5.872, 2.166, 22.492], [9.628, 3.72, 20.467], [0.661, 7.412, 24.453], [5.872, 9.156, 22.486], [2.033, 3.909, 22.97], [2.034, 0.408, 22.972], [5.047, 1.963, 17.301], [0.51, 0.153, 16.935], [7.248, 4.087, 17.232], [7.07, 0.368, 20.777], [7.414, 7.814, 16.874], [5.768, 8.963, 20.411], [3.761, 3.302, 17.115], [2.312, 3.431, 16.016], [1.769, 2.144, 15.156], [1.23, 0.639, 13.91], [9.044, 4.353, 12.901], [6.413, 1.907, 18.546], [8.965, 5.706, 15.94], [9.092, 1.899, 18.565], [1.455, 5.8, 18.985], [8.072, 4.277, 15.733], [7.538, 4.168, 12.386], [7.021, 4.211, 14.454], [2.984, 6.922, 19.317], [7.205, 10.44, 12.301], [1.998, 7.532, 20.757], [9.787, 0.49, 14.454], [9.185, 2.135, 13.508], [4.462, 8.024, 20.061], [0.294, 7.772, 16.637]]}, "structure_after_r2SCAN": {"cell_angstrom": [10.5, 10.5, 30.0], "elements": "Si O O O O O O Si O Si O O Si O Si Si O O O O O O O Si O Si Si Si O Si O O Si O Si O O O Si Si O O O O O O Si Si O O O O O O Si Si O O O O O Si Si O O O O Si O Si O Si Hf O O Hf O O Hf Hf Hf O O Hf O O Hf O O O O O O Hf Hf O O Hf O O O O O O O O Hf O O Hf O O Hf Hf O O Hf O O O O O O Hf O Hf O O O Hf O O O Hf Hf Hf Hf O O O O O Hf Hf V O O O O V O V O Mg O O O O O V V O V O O O Mg O O", "tags": "1110101010101110100110010101011000111110100101100001110011010011010000012111122211122211212122121112111211122212212212112221211112122121212122221111111111111111111111111", "positions_angstrom": [[2.494, 5.82, 13.994], [2.576, 8.806, 12.391], [6.324, 5.58, 12.452], [4.388, 4.452, 6.38], [1.821, 6.648, 10.951], [7.135, 4.186, 6.313], [2.504, 2.563, 12.093], [8.097, 5.47, 6.689], [4.722, 3.856, 11.348], [2.338, 1.19, 6.125], [6.489, 1.334, 10.109], [5.652, 2.505, 7.758], [4.981, 7.81, 9.87], [4.734, 6.383, 10.596], [4.818, 5.402, 11.837], [0.326, 8.301, 8.75], [8.03, 8.171, 12.02], [5.387, 7.601, 8.358], [7.51, 8.94, 7.291], [7.24, 9.991, 16.752], [1.041, 6.071, 13.345], [2.685, 3.723, 8.093], [7.8, 0.941, 7.882], [0.996, 2.707, 11.466], [9.202, 10.196, 5.736], [6.367, 1.198, 11.707], [0.176, 9.542, 6.067], [0.672, 5.849, 11.774], [9.549, 5.746, 5.988], [3.888, 2.463, 11.296], [7.387, 6.623, 10.089], [5.148, 8.707, 6.096], [6.307, 1.23, 8.529], [0.181, 9.492, 7.682], [2.302, 8.224, 10.91], [2.452, 4.425, 14.796], [9.361, 8.177, 9.517], [3.534, 8.476, 9.914], [7.352, 5.169, 9.403], [5.132, 10.328, 6.352], [3.663, 5.681, 12.896], [1.743, 5.409, 6.152], [5.978, 4.854, 8.594], [0.658, 4.277, 11.49], [0.517, 6.892, 7.959], [3.579, 2.008, 9.774], [6.067, 8.772, 16.849], [0.481, 6.482, 6.385], [0.49, 7.967, 5.6], [2.345, 2.781, 5.667], [3.814, 0.568, 5.807], [5.971, 8.83, 10.621], [1.168, 8.908, 9.983], [0.114, 1.724, 12.37], [2.765, 4.144, 6.522], [6.256, 7.944, 7.027], [7.637, 4.135, 10.618], [5.423, 8.372, 13.165], [8.501, 5.274, 8.264], [4.802, 1.373, 12.063], [6.557, 0.323, 5.69], [7.849, 10.387, 6.62], [6.556, 8.847, 12.134], [9.724, 6.398, 11.4], [1.267, 0.123, 5.495], [1.03, 2.362, 9.869], [5.297, 0.058, 7.978], [2.272, 2.344, 8.838], [1.971, 1.234, 7.708], [5.749, 4.013, 7.204], [7.004, 6.656, 6.409], [8.658, 7.404, 10.735], [9.112, 1.691, 23.92], [4.993, 1.288, 15.68], [6.202, 3.139, 20.451], [-0.649, 5.113, 20.294], [5.746, 9.016, 18.491], [2.714, 3.44, 24.346], [1.272, 6.939, 22.825], [3.863, 5.188, 23.912], [2.247, 0.164, 19.223], [2.359, 7.122, 17.656], [9.229, 6.927, 20.554], [9.11, 5.191, 23.928], [5.112, 5.189, 22.328], [5.154, -0.062, 24.294], [-0.326, 8.615, 20.183], [8.674, 8.513, 18.621], [7.963, 6.942, 24.355], [8.594, 2.518, 15.419], [7.966, -0.053, 24.354], [0.851, 1.65, 18.743], [7.964, 3.439, 24.35], [3.861, 8.686, 23.918], [7.413, 3.272, 18.897], [-0.138, 8.684, 22.343], [2.912, 7.05, 14.931], [8.571, 6.71, 17.376], [3.87, -0.305, 20.306], [-0.095, 3.442, 24.293], [1.968, 9.557, 14.942], [3.244, 2.119, 19.558], [0.93, 3.435, 20.642], [2.39, 8.687, 22.531], [6.248, 7.4, 20.613], [9.012, -0.158, 20.374], [1.865, 3.511, 18.814], [7.641, 1.692, 22.531], [-0.094, -0.059, 24.293], [6.527, 6.941, 22.821], [7.308, 2.312, 12.42], [2.714, 6.939, 24.345], [9.113, 8.69, 23.93], [7.538, -0.331, 18.96], [7.64, 8.693, 22.544], [2.386, 5.189, 22.529], [-0.466, 1.603, 20.254], [-0.131, 1.69, 22.337], [1.106, 9.064, 18.682], [0.793, 3.651, 16.937], [-0.14, 5.194, 22.341], [2.393, 1.688, 22.536], [5.155, 3.446, 24.293], [4.945, 1.492, 20.32], [2.715, -0.063, 24.349], [3.681, 8.695, 14.194], [8.387, 5.104, 18.689], [0.986, 0.002, 20.781], [3.29, 0.178, 17.416], [6.528, -0.058, 22.826], [4.84, 8.95, 15.864], [7.639, 5.192, 22.54], [5.154, 6.935, 24.289], [1.142, 8.659, 16.622], [6.525, 3.442, 22.821], [8.863, 0.58, 16.086], [3.861, 1.689, 23.925], [3.201, 5.041, 19.224], [5.115, 1.695, 22.342], [8.882, 3.274, 20.366], [-0.096, 6.941, 24.303], [5.115, 8.685, 22.336], [1.276, 3.439, 22.82], [1.278, -0.062, 22.822], [4.394, 1.461, 17.132], [-0.064, -0.254, 16.733], [6.592, 3.631, 17.054], [6.355, -0.104, 20.636], [6.843, 7.375, 16.747], [5.084, 8.522, 20.264], [3.231, 2.893, 17.046], [1.922, 3.149, 15.826], [1.398, 1.848, 14.987], [0.813, 0.308, 13.841], [8.822, 4.284, 13.084], [5.73, 1.407, 18.388], [8.373, 5.313, 15.854], [8.437, 1.504, 18.443], [0.752, 5.355, 18.866], [7.485, 3.899, 15.611], [7.368, 4.15, 12.414], [6.496, 3.901, 14.267], [2.298, 6.484, 19.19], [6.927, 10.398, 12.423], [1.317, 7.108, 20.608], [9.367, 0.262, 14.278], [9.013, 2.011, 13.407], [3.773, 7.6, 19.863], [-0.298, 7.39, 16.501]]}, "run_times": ["melt and quench of 2 cells with the learned potential PET-MAD, 64 runs (169 atoms): 4,422 to 5,879 s each on 4 vCPUs (AMD EPYC).", "r²SCAN relaxation, 128 runs (169 atoms): 109 to 1,428 s each on 16 vCPUs (AMD EPYC, Intel Xeon).", "HSE06 single point, 4 runs (169 atoms): 686 to 1,022 s each on 16 vCPUs (AMD EPYC)."]}